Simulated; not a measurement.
{"formula": "Ba2GaAl4Ge3", "space_group": "P-4m2", "property": "optical response and colour of a metal", "method": {"name": "r²SCAN", "program": "dft", "known_error": "In our tests on 21 metals, its reflectance near 633 nm missed the measured one by 4 percentage points in the median, but by 19 to 28 in copper, TiN and AuAl₂, and in an earlier test by 38 in VN."}, "notes": ["The spectrum is that of independent particles, without local fields or spin–orbit coupling. The free electrons' damping isn't calculated, but taken as 0.1 eV. The transitions between bands are smeared by 0.1 eV, and their lifetimes, which would smooth peaks and dips, are left out.", "A reflectance is a flat surface's at normal incidence, and the colour is that of its mirror reflection in daylight. They and ε are means over polarisations. The film is free-standing and has that mean ε, and the sunlight is AM1.5G. The sphere is far smaller than the wavelength, and a value for a range is a mean over photon energy. The dip is the lowest clear local minimum from 390 to 750 nm, and its place is only rough.", "The lowest plasmon is taken as the first energy at which ε₁ rises through zero with an ε₂ under 2, or under 5 if that zero is sharp. The strongest peak of energy loss can lie far higher. Over 8 eV ε₁ often grazes zero, so the plasmon can be many eV wide, and another zero could have counted. Its energy hasn't been tested against measurement."], "structure": {"cell": {"a": 4.738, "c": 10.242}, "sites": [["Ba", "2g", 0, 0.5, 0.2426], ["Ga", "1a", 0, 0, 0], ["Al", "1c", 0.5, 0.5, 0.5], ["Al", "1d", 0, 0, 0.5], ["Al", "2g", 0, 0.5, 0.8809], ["Ge", "1b", 0.5, 0.5, 0], ["Ge", "2g", 0, 0.5, 0.6213]], "relaxed_in": "r²SCAN", "starting_structure": "a calculated one from the Alexandria database"}, "values": {"unscreened_plasma_energy_of_free_electrons_eV": 5.0, "least_unscreened_plasma_energy_over_polarisations_eV": 1.38, "polarisation_of_plasmon_and_onset": "across c", "lowest_plasmon_eV": 12.58, "interband_onset_eV": null, "reflectance_percent": {"450 nm": 56, "550 nm": 57, "633 nm": 54, "650 nm": 54}, "permittivity_at_633_nm": {"ε1": 6.3, "ε2": 22}, "dip_in_reflectance": {"wavelength_nm": 690, "reflectance_percent": 53}, "interband_ε2": {"0.5 eV": 38, "0.75 eV": 29, "1 eV": 22, "1.25 eV": 20, "1.5 eV": 18, "2 eV": 23, "3 eV": 19, "5 eV": 6.2}, "colour_CIELAB": {"L*": 80, "a*": -2, "b*": 0, "C*": 2}, "sunlight_absorbed_by_an_opaque_piece_percent": 40, "daylight_through_a_10_nm_film_percent": 19, "width_of_hyperbolic_range_eV": 0.23, "absorption_of_a_small_sphere_in_water_um2_per_um3": {"400 to 700 nm": 12, "700 to 1350 nm": 5.0}, "mean_interband_ε2_from_800_to_2500_nm": 25}, "ground_state": {"method": "r²SCAN", "program": "dft", "energy_above_hull_meV_per_atom": 104, "magnetic_order": "none"}, "notes_on_the_results": {"notes": ["The free electrons' plasma energy is 5.00 eV (6.0 across c and 1.4 along c). The plasmon is given for light polarised across c, where the crystal conducts best. With the transitions between bands, the lowest plasmon lies at 12.58 eV, where that polarisation's ε₁ rises through zero and ε₂, with the free electrons' part, is 0.31.", "Up to 8 eV, the mean ε₂ of the transitions between bands has a local peak of 24 at 2.2 eV. For light polarised across c, the ε₂ of the transitions between bands is already over 1 at 0.3 eV, the lowest energy that is looked at, so no onset is given. A clear window, in which it stays under 1 just above the plasmon, is looked for only where the plasmon lies under 5 eV.", "At 633 nm, by axis, ε is −0.72 + 21i across c and 20 + 24i along c. Depending on the polarisation, it reflects 55% across c and 52% along c, a contrast of 3 points.", "The absorption of a small sphere of it in water has no strong, clear peak between 0.5 and 5 eV, but rises to 70 μm² per μm³ by 5 eV. The sphere's plasmon needs ε₁ near −3.5 and a small ε₂.", "From 0.39 eV to 0.62 eV the crystal is hyperbolic: ε₁ is negative for one polarisation and positive for another, and in both larger in size than ε₂. The loss matters least at 0.48 eV, where ε is −142 + 80i across c and 27 + 19i along c. Its lower end is set by the positive ε₁, and just beyond it ε is 20 + 20i along c. Its upper end is set by the positive ε₁, and just beyond it ε is 26 + 26i along c."]}, "run_times": {"this_property": ["r²SCAN single point with independent-particle optics (10 atoms, 294 k-points, 147-point k-mesh for the optics, 121 bands, k·p interpolation between the k-points): 85 s on 4 vCPUs (AMD EPYC)."]}}